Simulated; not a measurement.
{"formula": "C12H7CuN6O2", "space_group": "P2_1", "property": "band gap", "method": {"name": "HSE06, without phonons or spin–orbit coupling, but for the values that name the coupling", "program": "dft", "known_error": "In our tests on 80 compounds of Cu or Ag, HSE06 missed the measured gap by 0.35 eV on average, and was usually too narrow."}, "notes": ["Coordinates of k are in the reciprocal axes of the conventional cell."], "structure": {"cell": {"a": 5.244, "b": 15.206, "c": 8.202, "beta": 103.57}, "sites": [["Cu", "2a", 0.1311, -0.0056, 0.4134], ["C", "2a", 0.1018, 0.4549, 0.2091], ["C", "2a", 0.1059, 0.7249, 0.1614], ["C", "2a", 0.1967, 0.6463, 0.4986], ["C", "2a", 0.2885, 0.3536, 0.6865], ["C", "2a", 0.3352, 0.7484, 0.3035], ["C", "2a", 0.3557, 0.4638, 0.3215], ["C", "2a", 0.3573, 0.8257, 0.0626], ["C", "2a", 0.3678, 0.7104, 0.4617], ["C", "2a", 0.4051, 0.0494, 0.1366], ["C", "2a", 0.4211, 0.2337, 0.4044], ["C", "2a", 0.426, 0.584, 0.9627], ["C", "2a", 0.4825, 0.8095, 0.2395], ["O", "2a", 0.0651, 0.1713, 0.8359], ["O", "2a", 0.4308, 0.8726, 0.9625], ["N", "2a", 0.0682, 0.592, 0.5384], ["N", "2a", 0.0986, 0.3946, 0.6388], ["N", "2a", 0.1293, 0.7745, 0.0263], ["N", "2a", 0.2493, 0.2521, 0.2927], ["N", "2a", 0.2727, 0.0235, 0.2199], ["N", "2a", 0.4408, 0.9726, 0.589], ["H", "2a", -0.0218, 0.4115, 0.2635], ["H", "2a", 0.0083, 0.5195, 0.188], ["H", "2a", 0.0028, 0.7694, 0.9104], ["H", "2a", 0.1257, 0.4273, 0.0908], ["H", "2a", 0.2268, 0.5592, 0.9152], ["H", "2a", 0.4264, 0.6556, 0.9532], ["H", "2a", 0.5, 0.0655, 0.9062]], "relaxed_in": "r²SCAN+rVV10", "starting_structure": "a measured one from the Crystallography Open Database"}, "values": {"band_gap_eV": 2.36, "gap_type": "indirect", "valence_top_at": "zone-boundary point k = (0, 0, 0.5)", "conduction_bottom_at": "zone-boundary point k = (0.5, 0, −0.5)", "least_direct_gap_eV": 2.47, "least_direct_gap_at": "zone-boundary point k = (0, 0, 0.5)", "band_gap_with_spin_orbit_eV": 2.32}, "ground_state": {"method": "r²SCAN+rVV10", "program": "dft", "energy_above_hull_meV_per_atom": 294, "band_gap_eV": 1.46, "magnetic_order": "none"}, "notes_on_the_results": {"notes": ["The gap with spin–orbit coupling is HSE06's, less the 0.04 eV that the coupling takes from the gap in r²SCAN on this structure.", "The remaining notes are on the crystal's structure and ground state.", "Its volume ends 7% smaller than in the measured structure from which it began. The calculation leaves out thermal and zero-point expansion."]}, "run_times": {"this_property": ["HSE06 single point with band energies (56 atoms, 20 k-points, bands at 8 k-points): 88 s on 32 vCPUs (AMD EPYC).", "r²SCAN single point, 2 runs (56 atoms): 18 s (16 k-points) and 38 s (72 k-points) on 16 vCPUs (AMD EPYC).", "r²SCAN single point with band energies, 2 runs (56 atoms, 16 k-points): 46 s (bands at 57 k-points) and 64 s (bands at 87 k-points) on 16 vCPUs (AMD EPYC).", "r²SCAN+SOC single point with band energies (56 atoms, 16 k-points, with a search for the band edges over many further k-points): 3.9 min on 16 vCPUs (AMD EPYC).", "Together these used 2.6 vCPU-hours.", "Of these, the runs added for a study of the band edges with spin–orbit coupling (methods run: r²SCAN, r²SCAN+SOC) used 1.8 vCPU-hours.", "A calculation may also rest on runs that weren't added for it."]}}